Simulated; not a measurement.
{"formula": "KPbVCl6", "space_group": "P312", "property": "relaxed structure and formation energy", "method": {"name": "r²SCAN+U+rVV10 (U = 1 eV on V)", "program": "dft", "known_error": "On oxides and halides with a U in our tests, it missed measured formation enthalpies by 0.03 eV per atom and volumes by 2% on average. Its competing phases and elements may have used any of our builds. Put on one zero, their energies agreed within 0.13 meV per atom in nine of ten, but about one magnetic run in fifty ended in another state."}, "notes": ["A learned potential took the relaxation's first steps, and DFT finished it. No distortion of lower symmetry was looked for, except any that an order of spins or orbitals brings, so the crystal may be unstable against one.", "The values with spin–orbit coupling rest on a further run, with no atom moved and the spins started along c. All the others leave it out. In our tests on four compounds of Pb, formation energies lay 0.12 eV per atom below measured enthalpies on average without the coupling, and 0.03 below with it.", "The hull is built from a list of measured and predicted phases of these elements, in the same method. Most of those were relaxed by a learned potential and then loosely by DFT, which in a few left the potential's cell as it was.", "The energies of the metals with a U, and of O₂, F₂ and Cl₂, each have a shift that is fitted to measured formation enthalpies.", "The formation energy is relative to bcc K, fcc Pb, V's fitted energy and Cl₂'s fitted energy.", "Our list of phases has no other structure of this formula, so none was compared.", "In our tests on five chlorides and bromides, the gap in r²SCAN with a U was up to 1.5 eV too narrow.", "r²SCAN+U+rVV10 can choose the wrong magnetic order, or give one to a crystal that really has none."], "caution": "Some of these results are doubtful; see the notes after them.", "structure": {"cell": {"a": 6.967, "c": 6.271}, "sites": [["K", "1a", 0, 0, 0], ["Pb", "1d", "1/3", "2/3", 0.5], ["V", "1f", "2/3", "1/3", 0.5], ["Cl", "6l", 0.3893, 0.0507, 0.7235]], "relaxed_in": "r²SCAN+U+rVV10 (U = 1 eV on V)", "before_relaxation": {"source": "a calculated one from the Alexandria database", "space_group": "P312", "cell": {"a": 7.019, "c": 6.622}, "sites": [["K", "1a", 0, 0, 0], ["Pb", "1d", "1/3", "2/3", 0.5], ["V", "1f", "2/3", "1/3", 0.5], ["Cl", "6l", 0.392, 0.0518, 0.7124]]}}, "values": {"formation_energy_eV_per_atom": -1.597, "energy_above_hull_meV_per_atom": 48, "band_gap_eV": 1.19, "gap_is_direct": false, "least_direct_gap_eV": 1.2, "density_g_per_cm3": 3.21, "volume_Å3_per_atom": 29.29, "magnetic_order": "ferromagnetic", "kind_of_order_is_decided_in_this_method": false, "net_moment_μB_per_formula_unit": 2.0, "formation_energy_with_spin_orbit_eV_per_atom": -1.562, "band_gap_with_spin_orbit_eV": 1.16, "dimensions_of_bonding": 3, "is_polar": false, "nearest_neighbours_Å": {"V–Cl": 2.4, "Pb–Cl": 2.87, "K–Cl": 3.09}, "neighbours": {"K": "6 Cl at 3.09 Å [KCl₆ octahedron, angles 81 to 97°]", "Pb": "6 Cl at 2.87 Å [PbCl₆ octahedron, angles 72 to 98°]", "V": "6 Cl at 2.40 Å [VCl₆ octahedron]", "Cl": "1 V at 2.40 Å, 1 Pb at 2.87 Å and 1 K at 3.09 Å"}, "lowest_mixture_of_other_formulas": [{"formula": "K3VCl6", "space_group": "P2_1/c", "share_of_atoms": 0.37, "formation_energy_eV_per_atom": -1.991, "structure_is_by_analogy": true}, {"formula": "PbCl2", "space_group": "Pnma", "share_of_atoms": 0.333, "formation_energy_eV_per_atom": -1.389, "structure_is_from": "the Materials Project"}, {"formula": "VCl3", "space_group": "P-1", "share_of_atoms": 0.296, "formation_energy_eV_per_atom": -1.498, "structure_is_from": "the Materials Project"}], "energy_above_that_mixture_meV_per_atom": 48}, "notes_on_the_results": {"notes": ["Through its 6 Cl, Pb shares edges with 3 V. Through its 6 Cl, V shares edges with 3 Pb. That count leaves out K.", "The magnetic order is undecided, since the lowest states are too close to rank with confidence.", "The gap depends on the order: in r²SCAN+U+rVV10 and on the same k-points, another state, with opposed spins and no net moment, has a gap that is 0.07 eV wider.", "Occupations of the d shells' natural orbitals, out of 1 for each spin, with U = 1 eV on V: V, majority 0.99 × 2, 0.28 × 2, 0.15 and minority 0.22 × 2, 0.09, 0.07 × 2.", "The electrons with a U may settle in several states, and this is the lowest that a search found in this cell.", "The band gap is indirect, from a point near k = (0.33, 0.33, 0.1) to a point near k = (0.67, −0.33, 0.02). At their nearest, the two edges' k-points lie 0.12 Å⁻¹ apart. Both edges of the gap belong to the majority spin. The least direct gap within one spin lies at a point near k = (0.33, 0.33, 0.05). Here k is in the reciprocal axes of the conventional cell."]}, "run_times": {"relaxation_and_ground_state": ["The learned potential PET-OMat, first guess at the structure, which DFT may not use (9 atoms): 7 s on 4 vCPUs (AMD EPYC).", "r²SCAN+U+rVV10 single point, 8 runs (spin-polarised): from 8 s (9 atoms, 36 k-points, light settings) to 18 s (9 atoms, 4×4×4 k-mesh, light settings) on 4 vCPUs, summing to 1.8 min.", "r²SCAN+U+rVV10 single point, 4 runs (spin-polarised): from 10 s (18 atoms, 32 k-points, light settings) to 16 s (18 atoms, 75 k-points) on 16 vCPUs (Intel Xeon), summing to 53 s.", "r²SCAN+U+rVV10 search for the lowest filling of the orbitals, 2 runs (9 atoms, 12 k-points, spin-polarised, light settings): 18 s to 3.3 min each on 4 vCPUs.", "r²SCAN+U+rVV10 relaxation (9 atoms, 4×4×4 k-mesh, spin-polarised, 6 steps): 9 s on 16 vCPUs (AMD EPYC).", "r²SCAN+U+rVV10 single point (9 atoms, 36 k-points, light settings): 14 s on 4 vCPUs (AMD EPYC).", "r²SCAN+U+rVV10 single point with band energies, 2 runs (9 atoms, 150 k-points, spin-polarised): 14 s (bands at 50 k-points) and 14 s (bands at 20 k-points) on 16 vCPUs (Intel Xeon).", "r²SCAN+U+rVV10 single point with band energies (9 atoms, 36 k-points, bands at 18 k-points, spin-polarised): 30 s on 4 vCPUs (Intel Xeon).", "r²SCAN+U+rVV10+SOC single point with band energies (9 atoms, 36 k-points, bands at 18 k-points): 7 s on 16 vCPUs (AMD EPYC).", "Together these used 51 vCPU-minutes."]}}